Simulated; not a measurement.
{"material": "YRh on AlP(001)", "family": "metallic compounds on III–V and II–VI semiconductors", "design": {"semiconductor": "AlP", "face": "(001)", "contact": "YRh"}, "name": "YRh on AlP(001)", "semiconductor": "AlP", "semiconductor_face": "(001)", "contact": "YRh", "contact_structure": "relaxed from COD 2310893", "contact_space_group": "Pm-3m", "spin": "none, so any magnetic order is left out", "terminating_element": null, "segregated_element": null, "method": "Periodic cells of alternating semiconductor and contact, each with two interfaces and its own orientation of the contact, which takes the strain. The learned potential PET-MAD chose each cell's endings and arrangement. Our DFT code then relaxed all but the semiconductor's middle in r²SCAN (PAW, 480 eV). A barrier joins r²SCAN's Fermi level to the bulk's HSE06 band edges through the electrostatic potential in that middle, with spin–orbit coupling in the valence edge. It and the interface energy are means of the cell's two interfaces. The interface energy is against the bulk semiconductor and the strained contact, whose strain energy is the learned potential's, at the chemical potentials given, and against the pure element for any added atoms. A relaxation has settled once its forces are under 0.12 eV/Å and the next step promises under 0.03 eV, or once they are under 0.35 eV/Å and two steps have gained under 0.03 eV.", "check_against_measurements": {"summary": "This method failed its comparison with measurements on such contacts. Against 47 published barriers of cleanly laid contacts on III–V crystals, nearly all pure metals and two on an antimony-covered face, it was 0.30 eV off (root mean square), and 0.19 eV too low on average. The difference between two contacts on one crystal was 0.22 eV off, which is worse than the 0.17 eV of predicting none, though the difference between two semiconductors under one metal did beat that. These compounds, the ordered alloys and interface energies are unchecked. So these values are this method's, and aren't known to be a real contact's.", "properties": {}}, "notes": ["every interface is clean and at 0 K; the search lets the outer 3 to 4 Å of each crystal mix, which for a reactive metal can take up most or all of the contact, as that may be only 11 Å thick", "the search is short and can miss the lowest arrangement, and the barriers have no image lowering or band bending", "the k-mesh is shifted to leave out the zone's centre, so states at a band's very edge aren't sampled; a negative barrier means that the Fermi level lies in the band, and its size is rough", "VASP supplied the band edges' small steps from the k-mesh to the true extrema, and the spin–orbit shift"], "caution": "Some of these results are doubtful; see the notes after them.", "electron_barrier_eV": 0.26, "hole_barrier_eV": 1.99, "hse06_band_gap_eV": 2.26, "interface_energy_J_per_m2": -0.11, "values_are": "means over the cells", "cells_without_a_result": 0, "barrier_standard_error_eV": 0.82, "barrier_standard_error_is": "from the difference between a cell's two interfaces", "chemical_potentials_against_the_elements_eV": {"Al": -0.75, "P": -0.75, "Y": -0.89, "Rh": -0.89}, "cells": [{"contact_face": "(100)", "contact_strains_percent": [1.3, 1.3], "area_angstrom2": 59.9, "formula": "Al32P38Rh20Y26", "electron_barrier_eV": 0.26, "hole_barrier_eV": 1.99, "interface_energy_J_per_m2": -0.11, "rough_electron_barriers_at_the_semiconductors_upper_and_lower_faces_from_the_field_in_its_middle_eV": [1.08, -0.55], "depth_of_the_deepest_atom_whose_bonding_differs_from_the_bulks_angstrom": 4.1, "k_mesh": [4, 4, 1], "largest_force_eV_per_angstrom": 0.069, "relaxation_settled": true, "thickest_mixed_layer_angstrom": 1.8, "contact_atoms": 46, "contact_atoms_over_3.6_angstrom_from_the_semiconductors": 26, "structure_from_the_learned_potential": {"lattice_angstrom": [[7.738, 0.0, 0.0], [0.0, 7.738, 0.0], [-1.06, -3.726, 39.901]], "species": ["Rh", "Rh", "Rh", "Rh", "Rh", "Y", "Y", "Y", "Y", "Y", "P", "P", "P", "P", "Y", "Y", "Al", "Al", "Al", "Al", "P", "P", "P", "P", "Al", "Al", "Al", "Al", "P", "P", "P", "P", "Al", "Al", "Al", "Al", "P", "P", "P", "P", "Al", "Al", "Al", "Al", "P", "P", "P", "P", "Al", "Al", "Al", "Al", "P", "P", "P", "P", "Al", "Al", "Al", "Al", "P", "P", "P", "P", "Al", "Al", "Al", "Al", "P", "P", "P", "P", "Al", "Al", "Al", "Al", "P", "P", "P", "P", "Y", "Y", "Y", "Y", "P", "P", "Rh", "Rh", "Rh", "Rh", "Rh", "Y", "Y", "Y", "Y", "Y", "Rh", "Rh", "Rh", "Rh", "Rh", "Y", "Y", "Y", "Y", "Y", "Rh", "Rh", "Rh", "Rh", "Rh", "Y", "Y", "Y", "Y", "Y"], "cartesian_positions_angstrom": [[1.489, 2.735, -14.397], [6.276, 1.131, -14.392], [0.016, 5.8, -14.356], [4.694, 4.314, -14.326], [3.073, 7.287, -14.327], [3.875, 1.938, -12.973], [5.424, 6.645, -12.642], [2.335, 4.97, -12.654], [7.019, 3.529, -12.632], [0.738, 0.344, -12.638], [1.926, 2.286, -10.991], [5.818, 1.586, -10.989], [0.005, 5.808, -10.706], [3.875, 5.805, -10.352], [3.776, 0.482, -9.566], [3.962, 3.391, -9.56], [6.028, 5.805, -9.068], [1.721, 5.806, -9.071], [1.237, 2.021, -8.721], [6.5, 1.848, -8.717], [1.894, 7.711, -7.565], [5.847, 3.9, -7.562], [5.768, 7.642, -7.53], [1.971, 3.971, -7.533], [3.907, 3.887, -6.124], [3.829, -0.018, -6.125], [0.026, 3.886, -6.139], [-0.022, -0.014, -6.14], [3.869, 5.804, -4.788], [3.869, 1.935, -4.788], [0.0, 5.804, -4.788], [0.0, 1.935, -4.788], [5.804, 1.935, -3.42], [5.804, 5.804, -3.42], [1.935, 1.935, -3.42], [1.935, 5.804, -3.42], [5.804, 3.869, -2.052], [5.804, 0.0, -2.052], [1.935, 3.869, -2.052], [1.935, 0.0, -2.052], [0.0, 0.0, -0.684], [0.0, 3.869, -0.684], [3.869, 0.0, -0.684], [3.869, 3.869, -0.684], [0.0, 1.935, 0.684], [0.0, 5.804, 0.684], [3.869, 1.935, 0.684], [3.869, 5.804, 0.684], [1.935, 5.804, 2.052], [1.935, 1.935, 2.052], [5.804, 5.804, 2.052], [5.804, 1.935, 2.052], [1.935, 0.0, 3.42], [1.935, 3.869, 3.42], [5.804, 0.0, 3.42], [5.804, 3.869, 3.42], [3.869, 3.869, 4.788], [3.869, 0.0, 4.788], [7.738, 3.869, 4.788], [7.738, 0.0, 4.788], [3.848, 5.8, 6.139], [3.87, 1.937, 6.157], [7.744, 5.803, 6.174], [7.751, 1.936, 6.175], [5.774, 5.79, 7.492], [5.801, 1.939, 7.523], [1.948, 5.818, 7.546], [1.954, 1.921, 7.547], [5.762, 7.717, 8.843], [5.786, 3.882, 8.895], [1.977, 3.868, 8.924], [1.963, 7.741, 8.96], [7.678, 7.703, 10.206], [0.021, 3.885, 10.223], [3.882, 3.942, 10.332], [3.924, 7.704, 10.337], [7.474, 1.886, 11.516], [-0.001, 5.84, 11.73], [3.854, 1.979, 11.807], [3.999, 5.816, 11.798], [6.071, 3.884, 12.934], [5.785, 7.475, 13.314], [1.596, 1.11, 13.326], [1.979, 5.381, 13.666], [4.222, 2.155, 14.167], [0.419, 3.138, 14.682], [6.284, 1.877, 15.226], [2.654, 3.378, 15.301], [0.451, 7.007, 15.33], [3.607, 0.335, 15.388], [5.02, 5.243, 15.369], [1.245, 1.34, 16.95], [5.874, 7.444, 17.009], [2.785, 5.881, 17.013], [7.413, 4.535, 16.891], [4.471, 2.803, 17.176], [3.567, 0.477, 18.74], [0.484, 6.731, 18.723], [5.14, 5.162, 18.778], [2.043, 3.614, 18.714], [6.737, 2.087, 18.743], [1.276, 1.3, 20.393], [5.917, 7.487, 20.414], [2.814, 5.935, 20.376], [7.472, 4.399, 20.379], [4.376, 2.842, 20.474], [3.594, 0.517, 22.112], [0.498, 6.719, 22.099], [5.146, 5.166, 22.11], [2.05, 3.618, 22.112], [6.699, 2.074, 22.11], [1.28, 1.301, 23.811], [5.919, 7.502, 23.814], [2.825, 5.945, 23.704], [7.469, 4.392, 23.804], [4.371, 2.852, 23.842]]}, "structure_relaxed_in_r2scan": {"lattice_angstrom": [[7.738, 0.0, 0.0], [0.0, 7.738, 0.0], [-1.06, -3.721, 39.996]], "species": ["Rh", "Rh", "Rh", "Rh", "Rh", "Y", "Y", "Y", "Y", "Y", "P", "P", "P", "P", "Y", "Y", "Al", "Al", "Al", "Al", "P", "P", "P", "P", "Al", "Al", "Al", "Al", "P", "P", "P", "P", "Al", "Al", "Al", "Al", "P", "P", "P", "P", "Al", "Al", "Al", "Al", "P", "P", "P", "P", "Al", "Al", "Al", "Al", "P", "P", "P", "P", "Al", "Al", "Al", "Al", "P", "P", "P", "P", "Al", "Al", "Al", "Al", "P", "P", "P", "P", "Al", "Al", "Al", "Al", "P", "P", "P", "P", "Y", "Y", "Y", "Y", "P", "P", "Rh", "Rh", "Rh", "Rh", "Rh", "Y", "Y", "Y", "Y", "Y", "Rh", "Rh", "Rh", "Rh", "Rh", "Y", "Y", "Y", "Y", "Y", "Rh", "Rh", "Rh", "Rh", "Rh", "Y", "Y", "Y", "Y", "Y"], "cartesian_positions_angstrom": [[1.495, 2.741, -14.411], [6.282, 1.13, -14.399], [0.021, 5.801, -14.354], [4.685, 4.304, -14.33], [3.079, 7.3, -14.336], [3.881, 1.934, -12.984], [5.453, 6.633, -12.603], [2.316, 4.976, -12.64], [7.017, 3.502, -12.613], [0.75, 0.354, -12.622], [1.93, 2.311, -10.988], [5.816, 1.553, -10.984], [0.008, 5.805, -10.672], [3.873, 5.802, -10.392], [3.737, 0.451, -9.591], [4.003, 3.416, -9.591], [6.005, 5.81, -9.097], [1.744, 5.801, -9.094], [1.253, 2.041, -8.733], [6.487, 1.826, -8.731], [1.877, 7.706, -7.561], [5.867, 3.904, -7.565], [5.766, 7.624, -7.527], [1.977, 3.982, -7.529], [3.918, 3.883, -6.144], [3.825, -0.013, -6.143], [0.035, 3.887, -6.149], [-0.031, -0.018, -6.148], [3.869, 5.804, -4.788], [3.869, 1.935, -4.788], [0.0, 5.804, -4.788], [0.0, 1.935, -4.788], [5.804, 1.935, -3.42], [5.804, 5.804, -3.42], [1.935, 1.935, -3.42], [1.935, 5.804, -3.42], [5.804, 3.869, -2.052], [5.804, 0.0, -2.052], [1.935, 3.869, -2.052], [1.935, 0.0, -2.052], [0.0, 0.0, -0.684], [0.0, 3.869, -0.684], [3.869, 0.0, -0.684], [3.869, 3.869, -0.684], [0.0, 1.935, 0.684], [0.0, 5.804, 0.684], [3.869, 1.935, 0.684], [3.869, 5.804, 0.684], [1.935, 5.804, 2.052], [1.935, 1.935, 2.052], [5.804, 5.804, 2.052], [5.804, 1.935, 2.052], [1.935, 0.0, 3.42], [1.935, 3.869, 3.42], [5.804, 0.0, 3.42], [5.804, 3.869, 3.42], [3.869, 3.869, 4.788], [3.869, 0.0, 4.788], [7.738, 3.869, 4.788], [7.738, 0.0, 4.788], [3.858, 5.796, 6.128], [3.868, 1.932, 6.145], [7.743, 5.798, 6.139], [7.745, 1.932, 6.155], [5.792, 5.77, 7.492], [5.801, 1.922, 7.529], [1.938, 5.795, 7.52], [1.945, 1.904, 7.54], [5.781, 7.691, 8.822], [5.801, 3.865, 8.879], [1.964, 3.859, 8.88], [1.945, 7.704, 8.902], [7.698, 7.678, 10.203], [0.036, 3.85, 10.222], [3.864, 3.877, 10.291], [3.899, 7.698, 10.271], [7.588, 1.851, 11.552], [-0.039, 5.809, 11.687], [3.953, 1.914, 11.647], [3.972, 5.804, 11.755], [5.991, 3.868, 12.828], [5.755, 7.71, 13.2], [1.834, 1.28, 13.375], [1.904, 5.37, 13.637], [4.236, 2.644, 14.642], [0.354, 3.159, 14.67], [6.255, 1.979, 15.353], [2.43, 3.493, 15.637], [0.595, 7.082, 15.344], [3.745, 0.475, 15.373], [4.92, 4.953, 15.462], [1.249, 1.349, 17.017], [5.895, 7.459, 17.007], [2.777, 5.994, 17.022], [7.426, 4.545, 16.945], [4.465, 2.84, 17.427], [3.592, 0.494, 18.853], [0.472, 6.753, 18.788], [5.158, 5.24, 18.846], [2.015, 3.665, 18.8], [6.765, 2.072, 18.836], [1.289, 1.313, 20.468], [5.926, 7.507, 20.482], [2.813, 5.948, 20.422], [7.464, 4.414, 20.449], [4.376, 2.86, 20.617], [3.596, 0.541, 22.213], [0.497, 6.731, 22.192], [5.154, 5.184, 22.203], [2.044, 3.626, 22.197], [6.706, 2.083, 22.212], [1.28, 1.303, 23.9], [5.911, 7.509, 23.908], [2.823, 5.951, 23.757], [7.476, 4.398, 23.895], [4.371, 2.862, 23.962]]}}], "notes_on_the_results": {"notes": ["in cell 1 the two interfaces together are rich in the semiconductor's anions, as the search could choose among a face's endings and add atoms; a real contact with fewer to draw on could have another barrier", "the chemical potentials given are in the middle of the range that the two crystals allow; the search could add or remove atoms at those, as if from a reservoir, and the interface energy includes what that gained; had the two crystals been their only source, with pure elements left over, the same cells would give about 1.2 J/m², or less if those elements reacted in turn", "at electron barriers under 0.04 eV the Fermi level is inside r²SCAN's own conduction band, whose electrons may hold the barrier up", "in its cell the two crystals have mixed, so the interface isn't abrupt: the barrier there is that of the mixed layer found, and not of the contact's own crystal and face, and the interface energy includes the heat of that reaction, as far as this thin cell and short search let it go"]}, "run_times": ["structure search with the learned potential PET-MAD (116 atoms): 536 s on 16 vCPUs (AMD EPYC).", "r²SCAN relaxation in our DFT code (116 atoms): 126 s on 16 vCPUs (AMD EPYC).", "r²SCAN single point in our DFT code (116 atoms): 491 s on 16 vCPUs (AMD EPYC)."]}